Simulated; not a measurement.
{"material": "amorphous Be₀.₆La₀.₄O₁.₀₃N₀.₁₁ on GaN", "family": "amorphous insulators on GaN and silicon carbide", "design": {"channel": "GaN", "host": "Be", "guest": "La", "share": 0.4, "nitrogen": 0.1}, "what": "one periodic stack of amorphous Be₀.₆La₀.₄O₁.₀₃N₀.₁₁ and GaN(0001), with two interfaces", "formula": "Be35Ga120La23H18N127O68", "method": "Quenched from the melt with the learned potential PET-MAD, and partly relaxed in r²SCAN with the channel's inner planes held. The barriers use this stack's line-up, HSE06 edges for the channel, and dielectric-dependent PBE0 edges for the vibrating glass. The channel is two mirrored halves, whose backs are capped with hydrogen and face each other across a gap.", "check_against_measurements": {"summary": "Barriers for holes were compared with 18 photoemission values from three groups, mostly of simple oxides on GaN. A change of insulator within one group's values was 0.63 eV off, against 1.03 eV for predicting no change, but among the metal oxides alone it was hardly better than predicting no change. Barriers for electrons failed the same check (1.6 eV off, no better than no change), and oxynitrides, the interface's own dipole and the other properties are unchecked.", "properties": {"barrier for holes": {"bar": "missed, with an error in a change of 0.63 eV, where 0.5 was allowed and predicting no change gives 1.03", "least_change_taken_as_resolved": "0.65 eV"}}, "failed": {"barrier for electrons": "an error in a change of 1.63 eV, against a bar of 0.50 and 1.60 for predicting no change"}}, "known_limit": "Against 12 measured cases on GaN and SiC, ten of this method's conduction edges were within about 0.8 eV, as often high as low. MgO's was about 3 eV too low, and that of an oxide of Al and Ti 1.5 eV too high. So a change in the barrier for electrons between insulators was no better than predicting none.", "caveats": ["By our own rule, a cell is partly crystallised if its cations' strongest Bragg peak is over half a perfect crystal's. Glassy ones have 0.15 to 0.4 of it, and some lie between.", "The hybrid's gaps of these glasses can miss those of real films by about 2 eV either way. Silica's is 9.9 eV against a measured 8.9 (Afanas'ev and Stesmans, 2000), and MgO's barriers on GaN are 2.3 eV for holes and 0.1 for electrons, against a measured 1.2 and 2.8 (Supardan and colleagues, 2019)."], "quench_ps": 13.8, "partly_crystallised": false, "strongest_bragg_peak_of_the_cations": 0.143, "barriers_ev": {"electrons": 2.019, "holes": -0.027}, "r2scan_gap_at_one_k_point_ev": 1.18, "largest_force_left_ev_angstrom": 0.061, "structure_from_learned_potential": {"lattice_angstrom": [[9.567, 5.524, 0.0], [-9.567, 5.524, 0.0], [0.0, 0.0, 46.3]], "sites_fractional": [["Ga", 0.9988, 0.5086, 0.6062], ["Ga", 0.1664, 0.8313, 0.5969], ["Ga", 0.001, 0.9974, 0.6081], ["Ga", 0.1536, 0.3252, 0.6086], ["Ga", 0.3405, 0.6676, 0.6075], ["Ga", 0.3352, 0.1715, 0.6051], ["Ga", 0.5014, 0.4982, 0.6084], ["Ga", 0.6708, 0.8424, 0.606], ["Ga", 0.5021, 0.0052, 0.6057], ["Ga", 0.6651, 0.3347, 0.6053], ["Ga", 0.8274, 0.6652, 0.6038], ["Ga", 0.8298, 0.171, 0.6028], ["N", 0.1739, 0.6676, 0.5915], ["N", 0.3323, 0.0012, 0.5918], ["N", 0.1637, 0.1651, 0.5936], ["N", 0.329, 0.4925, 0.5949], ["N", 0.5014, 0.8374, 0.5929], ["N", 0.4992, 0.3362, 0.5911], ["N", 0.6604, 0.6686, 0.5921], ["N", 0.8395, 0.0054, 0.5919], ["N", 0.663, 0.1684, 0.59], ["N", 0.8322, 0.502, 0.5911], ["N", 0.9983, 0.831, 0.5913], ["N", 0.9997, 0.341, 0.5922], ["Ga", 0.1677, 0.6642, 0.5489], ["Ga", 0.3357, 0.0024, 0.5488], ["Ga", 0.1657, 0.1667, 0.5506], ["Ga", 0.333, 0.4979, 0.5514], ["Ga", 0.5003, 0.8337, 0.5503], ["Ga", 0.5006, 0.3348, 0.5497], ["Ga", 0.6644, 0.6662, 0.55], ["Ga", 0.8342, 0.0003, 0.5499], ["Ga", 0.6662, 0.1673, 0.5489], ["Ga", 0.8331, 0.4996, 0.5495], ["Ga", 0.9978, 0.8334, 0.5487], ["Ga", 0.0008, 0.3347, 0.55], ["N", 0.0, 0.5, 0.5361], ["N", 0.1667, 0.8333, 0.5361], ["N", 0.0, 0.0, 0.5361], ["N", 0.1667, 0.3333, 0.5361], ["N", 0.3333, 0.6667, 0.5361], ["N", 0.3333, 0.1667, 0.5361], ["N", 0.5, 0.5, 0.5361], ["N", 0.6667, 0.8333, 0.5361], ["N", 0.5, 0.0, 0.5361], ["N", 0.6667, 0.3333, 0.5361], ["N", 0.8333, 0.6667, 0.5361], ["N", 0.8333, 0.1667, 0.5361], ["Ga", 0.0, 0.5, 0.4938], ["Ga", 0.1667, 0.8333, 0.4938], ["Ga", 0.0, 0.0, 0.4938], ["Ga", 0.1667, 0.3333, 0.4938], ["Ga", 0.3333, 0.6667, 0.4938], ["Ga", 0.3333, 0.1667, 0.4938], ["Ga", 0.5, 0.5, 0.4938], ["Ga", 0.6667, 0.8333, 0.4938], ["Ga", 0.5, 0.0, 0.4938], ["Ga", 0.6667, 0.3333, 0.4938], ["Ga", 0.8333, 0.6667, 0.4938], ["Ga", 0.8333, 0.1667, 0.4938], ["N", 0.1667, 0.6667, 0.48], ["N", 0.3333, 1.0, 0.48], ["N", 0.1667, 0.1667, 0.48], ["N", 0.3333, 0.5, 0.48], ["N", 0.5, 0.8333, 0.48], ["N", 0.5, 0.3333, 0.48], ["N", 0.6667, 0.6667, 0.48], ["N", 0.8333, 1.0, 0.48], ["N", 0.6667, 0.1667, 0.48], ["N", 0.8333, 0.5, 0.48], ["N", 0.0, 0.8333, 0.48], ["N", 1.0, 0.3333, 0.48], ["Ga", 0.1667, 0.6667, 0.4377], ["Ga", 0.3333, 1.0, 0.4377], ["Ga", 0.1667, 0.1667, 0.4377], ["Ga", 0.3333, 0.5, 0.4377], ["Ga", 0.5, 0.8333, 0.4377], ["Ga", 0.5, 0.3333, 0.4377], ["Ga", 0.6667, 0.6667, 0.4377], ["Ga", 0.8333, 1.0, 0.4377], ["Ga", 0.6667, 0.1667, 0.4377], ["Ga", 0.8333, 0.5, 0.4377], ["Ga", 0.0, 0.8333, 0.4377], ["Ga", 1.0, 0.3333, 0.4377], ["N", 0.0, 0.5, 0.4239], ["N", 0.1667, 0.8333, 0.4239], ["N", 0.0, 0.0, 0.4239], ["N", 0.1667, 0.3333, 0.4239], ["N", 0.3333, 0.6667, 0.4239], ["N", 0.3333, 0.1667, 0.4239], ["N", 0.5, 0.5, 0.4239], ["N", 0.6667, 0.8333, 0.4239], ["N", 0.5, 0.0, 0.4239], ["N", 0.6667, 0.3333, 0.4239], ["N", 0.8333, 0.6667, 0.4239], ["N", 0.8333, 0.1667, 0.4239], ["Ga", 0.0, 0.5, 0.3816], ["Ga", 0.1667, 0.8333, 0.3816], ["Ga", 0.0, 0.0, 0.3816], ["Ga", 0.1667, 0.3333, 0.3816], ["Ga", 0.3333, 0.6667, 0.3816], ["Ga", 0.3333, 0.1667, 0.3816], ["Ga", 0.5, 0.5, 0.3816], ["Ga", 0.6667, 0.8333, 0.3816], ["Ga", 0.5, 0.0, 0.3816], ["Ga", 0.6667, 0.3333, 0.3816], ["Ga", 0.8333, 0.6667, 0.3816], ["Ga", 0.8333, 0.1667, 0.3816], ["N", 0.1667, 0.6667, 0.3678], ["N", 0.3333, 1.0, 0.3678], ["N", 0.1667, 0.1667, 0.3678], ["N", 0.3333, 0.5, 0.3678], ["N", 0.5, 0.8333, 0.3678], ["N", 0.5, 0.3333, 0.3678], ["N", 0.6667, 0.6667, 0.3678], ["N", 0.8333, 1.0, 0.3678], ["N", 0.6667, 0.1667, 0.3678], ["N", 0.8333, 0.5, 0.3678], ["N", 0.0, 0.8333, 0.3678], ["N", 1.0, 0.3333, 0.3678], ["H", 0.3333, 1.0, 0.3458], ["H", 0.1667, 0.1667, 0.3458], ["H", 0.3333, 0.5, 0.3458], ["H", 0.5, 0.8333, 0.3458], ["H", 0.6667, 0.6667, 0.3458], ["H", 0.6667, 0.1667, 0.3458], ["H", 0.8333, 0.5, 0.3458], ["H", 0.0, 0.8333, 0.3458], ["H", 1.0, 0.3333, 0.3458], ["Ga", 0.0054, 0.496, 0.9969], ["Ga", 0.1694, 0.8279, 0.9973], ["Ga", 0.9937, 0.9889, 0.0009], ["Ga", 0.1686, 0.3306, 0.9978], ["Ga", 0.3322, 0.6588, 0.0025], ["Ga", 0.3369, 0.1614, 0.0018], ["Ga", 0.4984, 0.4846, 0.9989], ["Ga", 0.6677, 0.8278, 0.0033], ["Ga", 0.5062, 0.9964, 0.0026], ["Ga", 0.6668, 0.3254, 0.9994], ["Ga", 0.8262, 0.6574, 0.0004], ["Ga", 0.8344, 0.1617, 0.0009], ["N", 0.1645, 0.662, 0.0137], ["N", 0.3354, 0.9937, 0.0144], ["N", 0.1651, 0.1599, 0.0115], ["N", 0.335, 0.4909, 0.0141], ["N", 0.4995, 0.8277, 0.0148], ["N", 0.5021, 0.3238, 0.0154], ["N", 0.6618, 0.6573, 0.0147], ["N", 0.8347, 0.997, 0.0155], ["N", 0.6701, 0.1632, 0.0149], ["N", 0.8357, 0.4939, 0.0115], ["N", 0.9989, 0.8242, 0.0128], ["N", 0.0018, 0.3296, 0.0128], ["Ga", 0.1655, 0.6663, 0.0557], ["Ga", 0.333, 0.9987, 0.0563], ["Ga", 0.1665, 0.1666, 0.0555], ["Ga", 0.3339, 0.4982, 0.056], ["Ga", 0.4996, 0.8326, 0.057], ["Ga", 0.5008, 0.3328, 0.0566], ["Ga", 0.6657, 0.6646, 0.0565], ["Ga", 0.8339, 0.0003, 0.057], ["Ga", 0.6673, 0.1669, 0.0566], ["Ga", 0.8342, 0.4989, 0.0552], ["Ga", 0.0004, 0.8319, 0.0556], ["Ga", 0.0008, 0.3337, 0.0554], ["N", 0.0, 0.5, 0.0699], ["N", 0.1667, 0.8333, 0.0699], ["N", 0.0, 0.0, 0.0699], ["N", 0.1667, 0.3333, 0.0699], ["N", 0.3333, 0.6667, 0.0699], ["N", 0.3333, 0.1667, 0.0699], ["N", 0.5, 0.5, 0.0699], ["N", 0.6667, 0.8333, 0.0699], ["N", 0.5, 0.0, 0.0699], ["N", 0.6667, 0.3333, 0.0699], ["N", 0.8333, 0.6667, 0.0699], ["N", 0.8333, 0.1667, 0.0699], ["Ga", 0.0, 0.5, 0.1122], ["Ga", 0.1667, 0.8333, 0.1122], ["Ga", 0.0, 0.0, 0.1122], ["Ga", 0.1667, 0.3333, 0.1122], ["Ga", 0.3333, 0.6667, 0.1122], ["Ga", 0.3333, 0.1667, 0.1122], ["Ga", 0.5, 0.5, 0.1122], ["Ga", 0.6667, 0.8333, 0.1122], ["Ga", 0.5, 0.0, 0.1122], ["Ga", 0.6667, 0.3333, 0.1122], ["Ga", 0.8333, 0.6667, 0.1122], ["Ga", 0.8333, 0.1667, 0.1122], ["N", 0.1667, 0.6667, 0.126], ["N", 0.3333, 1.0, 0.126], ["N", 0.1667, 0.1667, 0.126], ["N", 0.3333, 0.5, 0.126], ["N", 0.5, 0.8333, 0.126], ["N", 0.5, 0.3333, 0.126], ["N", 0.6667, 0.6667, 0.126], ["N", 0.8333, 1.0, 0.126], ["N", 0.6667, 0.1667, 0.126], ["N", 0.8333, 0.5, 0.126], ["N", 0.0, 0.8333, 0.126], ["N", 1.0, 0.3333, 0.126], ["Ga", 0.1667, 0.6667, 0.1683], ["Ga", 0.3333, 1.0, 0.1683], ["Ga", 0.1667, 0.1667, 0.1683], ["Ga", 0.3333, 0.5, 0.1683], ["Ga", 0.5, 0.8333, 0.1683], ["Ga", 0.5, 0.3333, 0.1683], ["Ga", 0.6667, 0.6667, 0.1683], ["Ga", 0.8333, 1.0, 0.1683], ["Ga", 0.6667, 0.1667, 0.1683], ["Ga", 0.8333, 0.5, 0.1683], ["Ga", 0.0, 0.8333, 0.1683], ["Ga", 1.0, 0.3333, 0.1683], ["N", 0.0, 0.5, 0.1821], ["N", 0.1667, 0.8333, 0.1821], ["N", 0.0, 0.0, 0.1821], ["N", 0.1667, 0.3333, 0.1821], ["N", 0.3333, 0.6667, 0.1821], ["N", 0.3333, 0.1667, 0.1821], ["N", 0.5, 0.5, 0.1821], ["N", 0.6667, 0.8333, 0.1821], ["N", 0.5, 0.0, 0.1821], ["N", 0.6667, 0.3333, 0.1821], ["N", 0.8333, 0.6667, 0.1821], ["N", 0.8333, 0.1667, 0.1821], ["Ga", 0.0, 0.5, 0.2244], ["Ga", 0.1667, 0.8333, 0.2244], ["Ga", 0.0, 0.0, 0.2244], ["Ga", 0.1667, 0.3333, 0.2244], ["Ga", 0.3333, 0.6667, 0.2244], ["Ga", 0.3333, 0.1667, 0.2244], ["Ga", 0.5, 0.5, 0.2244], ["Ga", 0.6667, 0.8333, 0.2244], ["Ga", 0.5, 0.0, 0.2244], ["Ga", 0.6667, 0.3333, 0.2244], ["Ga", 0.8333, 0.6667, 0.2244], ["Ga", 0.8333, 0.1667, 0.2244], ["N", 0.1667, 0.6667, 0.2382], ["N", 0.3333, 1.0, 0.2382], ["N", 0.1667, 0.1667, 0.2382], ["N", 0.3333, 0.5, 0.2382], ["N", 0.5, 0.8333, 0.2382], ["N", 0.5, 0.3333, 0.2382], ["N", 0.6667, 0.6667, 0.2382], ["N", 0.8333, 1.0, 0.2382], ["N", 0.6667, 0.1667, 0.2382], ["N", 0.8333, 0.5, 0.2382], ["N", 0.0, 0.8333, 0.2382], ["N", 1.0, 0.3333, 0.2382], ["H", 0.3333, 1.0, 0.2602], ["H", 0.1667, 0.1667, 0.2602], ["H", 0.3333, 0.5, 0.2602], ["H", 0.5, 0.8333, 0.2602], ["H", 0.6667, 0.6667, 0.2602], ["H", 0.6667, 0.1667, 0.2602], ["H", 0.8333, 0.5, 0.2602], ["H", 0.0, 0.8333, 0.2602], ["H", 1.0, 0.3333, 0.2602], ["Be", 0.3613, 0.0014, 0.9601], ["O", 0.0745, 0.4022, 0.7185], ["La", 0.9649, 0.2835, 0.9162], ["O", 0.367, 0.1507, 0.961], ["Be", 0.4383, 0.3952, 0.7116], ["Be", 0.8912, 0.8033, 0.9471], ["Be", 0.4286, 0.3463, 0.8468], ["O", 0.5751, 0.3175, 0.7722], ["O", 0.219, 0.9124, 0.8357], ["Be", 0.9318, 0.1898, 0.6582], ["O", 0.5839, 0.7364, 0.8378], ["O", 0.7512, 0.779, 0.7436], ["O", 0.2424, 0.6011, 0.8167], ["O", 0.4578, 0.2833, 0.6939], ["O", 0.9485, 0.9574, 0.9606], ["La", 0.1347, 0.191, 0.8549], ["O", 0.2895, 0.3618, 0.7193], ["Be", 0.1959, 0.5081, 0.9505], ["Be", 0.8281, 0.8292, 0.6535], ["Be", 0.9875, 0.9488, 0.8146], ["O", 0.8012, 0.988, 0.9168], ["O", 0.9084, 0.4605, 0.7482], ["O", 0.3395, 0.2846, 0.7731], ["O", 0.9002, 0.9264, 0.8431], ["O", 0.3699, 0.1864, 0.8495], ["O", 0.3612, 0.4137, 0.8649], ["O", 0.2395, 0.9339, 0.8946], ["La", 0.3515, 0.8383, 0.7268], ["La", 0.7057, 0.9728, 0.8303], ["Be", 0.6331, 0.6027, 0.9493], ["O", 0.5979, 0.6417, 0.9188], ["O", 0.0525, 0.3527, 0.8569], ["O", 0.7931, 0.6585, 0.9598], ["O", 0.3238, 0.6433, 0.9632], ["La", 0.7352, 0.4669, 0.9113], ["O", 0.783, 0.506, 0.6866], ["O", 0.8055, 0.18, 0.6419], ["O", 0.9876, 0.9481, 0.6466], ["O", 0.8838, 0.5678, 0.8063], ["La", 0.6196, 0.2607, 0.8157], ["Be", 0.2425, 0.4838, 0.7285], ["O", 0.41, 0.1098, 0.7372], ["N", 0.5506, 0.89, 0.8862], ["O", 0.5193, 0.9203, 0.7666], ["O", 0.0213, 0.5702, 0.6439], ["Be", 0.2535, 0.3336, 0.7539], ["O", 0.5003, 0.2859, 0.9131], ["O", 0.1746, 0.3544, 0.9577], ["O", 0.6887, 0.1573, 0.914], ["O", 0.2395, 0.5427, 0.914], ["Be", 0.6244, 0.6242, 0.7462], ["O", 0.3104, 0.998, 0.6865], ["La", 0.7199, 0.6402, 0.8194], ["La", 0.6796, 0.3484, 0.7292], ["Be", 0.7095, 0.0345, 0.8965], ["O", 0.5276, 0.4801, 0.6495], ["N", 0.2123, 0.7181, 0.7686], ["N", 0.2065, 0.8672, 0.9573], ["O", 0.1859, 0.7063, 0.8696], ["Be", 0.2296, 0.5872, 0.7826], ["O", 0.9479, 0.7999, 0.917], ["La", 0.3637, 0.8674, 0.8053], ["La", 0.9986, 0.7023, 0.7638], ["N", 0.6549, 0.339, 0.6453], ["La", 0.9537, 0.2699, 0.7659], ["Be", 0.5108, 0.2921, 0.9497], ["Be", 0.7541, 0.3691, 0.6722], ["Be", 0.7162, 0.102, 0.7062], ["O", 0.8965, 0.1039, 0.6866], ["O", 0.5833, 0.562, 0.7757], ["O", 0.8488, 0.2586, 0.8181], ["Be", 0.6712, 0.0097, 0.759], ["La", 0.1074, 0.123, 0.7012], ["O", 0.8036, 0.6707, 0.6435], ["Be", 0.1829, 0.1606, 0.7811], ["La", 0.0081, 0.7422, 0.6776], ["O", 0.3858, 0.0885, 0.796], ["N", 0.1367, 0.0863, 0.8106], ["O", 0.6819, 0.845, 0.964], ["La", 0.3596, 0.4084, 0.92], ["O", 0.789, 0.0017, 0.7771], ["O", 0.6569, 0.2917, 0.9592], ["O", 0.0888, 0.2846, 0.648], ["Be", 0.4163, 0.1777, 0.7676], ["Be", 0.3914, 0.128, 0.7061], ["O", 0.9295, 0.4681, 0.8961], ["O", 0.7383, 0.1463, 0.7394], ["Be", 0.4948, 0.4055, 0.7853], ["Be", 0.9019, 0.2474, 0.8484], ["Be", 0.3876, 0.0617, 0.658], ["O", 0.5095, 0.0104, 0.9604], ["O", 0.0402, 0.4978, 0.9567], ["Be", 0.2763, 0.0694, 0.8223], ["O", 0.7949, 0.8224, 0.6877], ["N", 0.5175, 0.4492, 0.9597], ["Be", 0.4905, 0.3156, 0.658], ["O", 0.7087, 0.2235, 0.6878], ["O", 0.9022, 0.8399, 0.7901], ["La", 0.4787, 0.0765, 0.8841], ["O", 0.3603, 0.6585, 0.6466], ["La", 0.5043, 0.8049, 0.9339], ["N", 0.099, 0.6586, 0.7086], ["O", 0.5507, 0.0532, 0.8366], ["Be", 0.8101, 0.9872, 0.9508], ["O", 0.8236, 0.1272, 0.8696], ["O", 0.5093, 0.0445, 0.6448], ["O", 0.8072, 0.1344, 0.961], ["Be", 0.8514, 0.8327, 0.7181], ["Be", 0.6616, 0.1708, 0.6541], ["La", 0.1509, 0.0272, 0.9291], ["O", 0.3586, 0.176, 0.6444], ["Be", 0.2039, 0.8532, 0.8655], ["Be", 0.0294, 0.513, 0.7256], ["O", 0.0103, 0.8949, 0.7194], ["Be", 0.7612, 0.9531, 0.6807], ["La", 0.5352, 0.6829, 0.6811], ["O", 0.1319, 0.2016, 0.9049], ["La", 0.1184, 0.6851, 0.9205], ["La", 0.01, 0.5363, 0.842], ["La", 0.7719, 0.8011, 0.8858], ["O", 0.7548, 0.5829, 0.8686], ["La", 0.3649, 0.6305, 0.8609], ["Be", 0.7012, 0.5145, 0.6566], ["O", 0.5677, 0.5341, 0.7184], ["O", 0.102, 0.1799, 0.754], ["O", 0.2271, 0.4638, 0.7638], ["O", 0.343, 0.6245, 0.7108], ["Be", 0.667, 0.1528, 0.9486], ["O", 0.6318, 0.9416, 0.6974], ["O", 0.7046, 0.8606, 0.6452], ["Be", 0.8181, 0.8812, 0.77], ["O", 0.5243, 0.4102, 0.8205], ["La", 0.1568, 0.5165, 0.673]]}, "structure_after_r2scan": {"lattice_angstrom": [[9.567, 5.524, 0.0], [-9.567, 5.524, 0.0], [0.0, 0.0, 46.3]], "sites_fractional": [["Ga", 0.9975, 0.5115, 0.6062], ["Ga", 0.1643, 0.8309, 0.5977], ["Ga", 0.9989, 0.999, 0.6081], ["Ga", 0.1517, 0.3268, 0.6092], ["Ga", 0.3393, 0.6687, 0.6073], ["Ga", 0.3335, 0.1728, 0.6052], ["Ga", 0.4995, 0.4995, 0.6086], ["Ga", 0.6691, 0.8436, 0.6059], ["Ga", 0.5007, 0.0064, 0.606], ["Ga", 0.663, 0.3364, 0.6054], ["Ga", 0.8262, 0.6668, 0.6044], ["Ga", 0.8279, 0.1724, 0.6029], ["N", 0.1733, 0.6686, 0.5911], ["N", 0.3304, 0.0018, 0.592], ["N", 0.1622, 0.1669, 0.5936], ["N", 0.3275, 0.4932, 0.5948], ["N", 0.5003, 0.839, 0.5927], ["N", 0.4974, 0.3376, 0.591], ["N", 0.6593, 0.67, 0.5921], ["N", 0.8378, 0.0071, 0.5917], ["N", 0.661, 0.1697, 0.59], ["N", 0.8305, 0.5038, 0.5911], ["N", 0.997, 0.8322, 0.5914], ["N", 0.9982, 0.3427, 0.5923], ["Ga", 0.1678, 0.6646, 0.549], ["Ga", 0.3353, 0.0023, 0.5492], ["Ga", 0.1655, 0.1671, 0.5509], ["Ga", 0.3327, 0.4978, 0.5516], ["Ga", 0.5002, 0.8341, 0.5504], ["Ga", 0.5005, 0.335, 0.5498], ["Ga", 0.6641, 0.6663, 0.5502], ["Ga", 0.834, 0.0006, 0.55], ["Ga", 0.6659, 0.1674, 0.5491], ["Ga", 0.8328, 0.4999, 0.5497], ["Ga", 0.9976, 0.8333, 0.549], ["Ga", 0.0008, 0.3351, 0.5502], ["N", 0.0, 0.5, 0.5361], ["N", 0.1667, 0.8333, 0.5361], ["N", 0.0, 0.0, 0.5361], ["N", 0.1667, 0.3333, 0.5361], ["N", 0.3333, 0.6667, 0.5361], ["N", 0.3333, 0.1667, 0.5361], ["N", 0.5, 0.5, 0.5361], ["N", 0.6667, 0.8333, 0.5361], ["N", 0.5, 0.0, 0.5361], ["N", 0.6667, 0.3333, 0.5361], ["N", 0.8333, 0.6667, 0.5361], ["N", 0.8333, 0.1667, 0.5361], ["Ga", 0.0, 0.5, 0.4938], ["Ga", 0.1667, 0.8333, 0.4938], ["Ga", 0.0, 0.0, 0.4938], ["Ga", 0.1667, 0.3333, 0.4938], ["Ga", 0.3333, 0.6667, 0.4938], ["Ga", 0.3333, 0.1667, 0.4938], ["Ga", 0.5, 0.5, 0.4938], ["Ga", 0.6667, 0.8333, 0.4938], ["Ga", 0.5, 0.0, 0.4938], ["Ga", 0.6667, 0.3333, 0.4938], ["Ga", 0.8333, 0.6667, 0.4938], ["Ga", 0.8333, 0.1667, 0.4938], ["N", 0.1667, 0.6667, 0.48], ["N", 0.3333, 1.0, 0.48], ["N", 0.1667, 0.1667, 0.48], ["N", 0.3333, 0.5, 0.48], ["N", 0.5, 0.8333, 0.48], ["N", 0.5, 0.3333, 0.48], ["N", 0.6667, 0.6667, 0.48], ["N", 0.8333, 1.0, 0.48], ["N", 0.6667, 0.1667, 0.48], ["N", 0.8333, 0.5, 0.48], ["N", 0.0, 0.8333, 0.48], ["N", 1.0, 0.3333, 0.48], ["Ga", 0.1667, 0.6667, 0.4377], ["Ga", 0.3333, 1.0, 0.4377], ["Ga", 0.1667, 0.1667, 0.4377], ["Ga", 0.3333, 0.5, 0.4377], ["Ga", 0.5, 0.8333, 0.4377], ["Ga", 0.5, 0.3333, 0.4377], ["Ga", 0.6667, 0.6667, 0.4377], ["Ga", 0.8333, 1.0, 0.4377], ["Ga", 0.6667, 0.1667, 0.4377], ["Ga", 0.8333, 0.5, 0.4377], ["Ga", 0.0, 0.8333, 0.4377], ["Ga", 1.0, 0.3333, 0.4377], ["N", 0.0, 0.5, 0.4239], ["N", 0.1667, 0.8333, 0.4239], ["N", 0.0, 0.0, 0.4239], ["N", 0.1667, 0.3333, 0.4239], ["N", 0.3333, 0.6667, 0.4239], ["N", 0.3333, 0.1667, 0.4239], ["N", 0.5, 0.5, 0.4239], ["N", 0.6667, 0.8333, 0.4239], ["N", 0.5, 0.0, 0.4239], ["N", 0.6667, 0.3333, 0.4239], ["N", 0.8333, 0.6667, 0.4239], ["N", 0.8333, 0.1667, 0.4239], ["Ga", 0.0, 0.5, 0.3816], ["Ga", 0.1667, 0.8333, 0.3816], ["Ga", 0.0, 0.0, 0.3816], ["Ga", 0.1667, 0.3333, 0.3816], ["Ga", 0.3333, 0.6667, 0.3816], ["Ga", 0.3333, 0.1667, 0.3816], ["Ga", 0.5, 0.5, 0.3816], ["Ga", 0.6667, 0.8333, 0.3816], ["Ga", 0.5, 0.0, 0.3816], ["Ga", 0.6667, 0.3333, 0.3816], ["Ga", 0.8333, 0.6667, 0.3816], ["Ga", 0.8333, 0.1667, 0.3816], ["N", 0.1667, 0.6667, 0.3678], ["N", 0.3333, 1.0, 0.3678], ["N", 0.1667, 0.1667, 0.3678], ["N", 0.3333, 0.5, 0.3678], ["N", 0.5, 0.8333, 0.3678], ["N", 0.5, 0.3333, 0.3678], ["N", 0.6667, 0.6667, 0.3678], ["N", 0.8333, 1.0, 0.3678], ["N", 0.6667, 0.1667, 0.3678], ["N", 0.8333, 0.5, 0.3678], ["N", 0.0, 0.8333, 0.3678], ["N", 1.0, 0.3333, 0.3678], ["H", 0.3333, 1.0, 0.3458], ["H", 0.1667, 0.1667, 0.3458], ["H", 0.3333, 0.5, 0.3458], ["H", 0.5, 0.8333, 0.3458], ["H", 0.6667, 0.6667, 0.3458], ["H", 0.6667, 0.1667, 0.3458], ["H", 0.8333, 0.5, 0.3458], ["H", 0.0, 0.8333, 0.3458], ["H", 1.0, 0.3333, 0.3458], ["Ga", 0.0077, 0.5005, 0.9972], ["Ga", 0.1717, 0.8328, 0.9975], ["Ga", 0.9953, 0.9931, 0.0009], ["Ga", 0.1706, 0.3359, 0.998], ["Ga", 0.3349, 0.6636, 0.0025], ["Ga", 0.3391, 0.1661, 0.0019], ["Ga", 0.5002, 0.4895, 0.9992], ["Ga", 0.6694, 0.8321, 0.0031], ["Ga", 0.5081, 0.0006, 0.0022], ["Ga", 0.6686, 0.3297, 0.9996], ["Ga", 0.828, 0.6617, 0.0005], ["Ga", 0.8359, 0.1657, 0.001], ["N", 0.167, 0.6661, 0.0139], ["N", 0.3381, 0.9986, 0.0146], ["N", 0.167, 0.1642, 0.0116], ["N", 0.3365, 0.4954, 0.0144], ["N", 0.5018, 0.8325, 0.0149], ["N", 0.5041, 0.3282, 0.0155], ["N", 0.6641, 0.662, 0.0148], ["N", 0.8363, 0.0008, 0.0156], ["N", 0.6715, 0.1669, 0.015], ["N", 0.8376, 0.4981, 0.0118], ["N", 0.0002, 0.8282, 0.013], ["N", 0.0033, 0.3334, 0.013], ["Ga", 0.1658, 0.6668, 0.0556], ["Ga", 0.3335, 0.9993, 0.0563], ["Ga", 0.1666, 0.1671, 0.0553], ["Ga", 0.334, 0.4988, 0.0559], ["Ga", 0.4998, 0.8332, 0.0568], ["Ga", 0.501, 0.3332, 0.0566], ["Ga", 0.6658, 0.6652, 0.0564], ["Ga", 0.834, 0.0007, 0.0569], ["Ga", 0.6673, 0.1672, 0.0565], ["Ga", 0.8345, 0.4996, 0.0551], ["Ga", 0.0004, 0.8323, 0.0555], ["Ga", 0.001, 0.3342, 0.0554], ["N", 0.0, 0.5, 0.0699], ["N", 0.1667, 0.8333, 0.0699], ["N", 0.0, 0.0, 0.0699], ["N", 0.1667, 0.3333, 0.0699], ["N", 0.3333, 0.6667, 0.0699], ["N", 0.3333, 0.1667, 0.0699], ["N", 0.5, 0.5, 0.0699], ["N", 0.6667, 0.8333, 0.0699], ["N", 0.5, 0.0, 0.0699], ["N", 0.6667, 0.3333, 0.0699], ["N", 0.8333, 0.6667, 0.0699], ["N", 0.8333, 0.1667, 0.0699], ["Ga", 0.0, 0.5, 0.1122], ["Ga", 0.1667, 0.8333, 0.1122], ["Ga", 0.0, 0.0, 0.1122], ["Ga", 0.1667, 0.3333, 0.1122], ["Ga", 0.3333, 0.6667, 0.1122], ["Ga", 0.3333, 0.1667, 0.1122], ["Ga", 0.5, 0.5, 0.1122], ["Ga", 0.6667, 0.8333, 0.1122], ["Ga", 0.5, 0.0, 0.1122], ["Ga", 0.6667, 0.3333, 0.1122], ["Ga", 0.8333, 0.6667, 0.1122], ["Ga", 0.8333, 0.1667, 0.1122], ["N", 0.1667, 0.6667, 0.126], ["N", 0.3333, 1.0, 0.126], ["N", 0.1667, 0.1667, 0.126], ["N", 0.3333, 0.5, 0.126], ["N", 0.5, 0.8333, 0.126], ["N", 0.5, 0.3333, 0.126], ["N", 0.6667, 0.6667, 0.126], ["N", 0.8333, 1.0, 0.126], ["N", 0.6667, 0.1667, 0.126], ["N", 0.8333, 0.5, 0.126], ["N", 0.0, 0.8333, 0.126], ["N", 1.0, 0.3333, 0.126], ["Ga", 0.1667, 0.6667, 0.1683], ["Ga", 0.3333, 1.0, 0.1683], ["Ga", 0.1667, 0.1667, 0.1683], ["Ga", 0.3333, 0.5, 0.1683], ["Ga", 0.5, 0.8333, 0.1683], ["Ga", 0.5, 0.3333, 0.1683], ["Ga", 0.6667, 0.6667, 0.1683], ["Ga", 0.8333, 1.0, 0.1683], ["Ga", 0.6667, 0.1667, 0.1683], ["Ga", 0.8333, 0.5, 0.1683], ["Ga", 0.0, 0.8333, 0.1683], ["Ga", 1.0, 0.3333, 0.1683], ["N", 0.0, 0.5, 0.1821], ["N", 0.1667, 0.8333, 0.1821], ["N", 0.0, 0.0, 0.1821], ["N", 0.1667, 0.3333, 0.1821], ["N", 0.3333, 0.6667, 0.1821], ["N", 0.3333, 0.1667, 0.1821], ["N", 0.5, 0.5, 0.1821], ["N", 0.6667, 0.8333, 0.1821], ["N", 0.5, 0.0, 0.1821], ["N", 0.6667, 0.3333, 0.1821], ["N", 0.8333, 0.6667, 0.1821], ["N", 0.8333, 0.1667, 0.1821], ["Ga", 0.0, 0.5, 0.2244], ["Ga", 0.1667, 0.8333, 0.2244], ["Ga", 0.0, 0.0, 0.2244], ["Ga", 0.1667, 0.3333, 0.2244], ["Ga", 0.3333, 0.6667, 0.2244], ["Ga", 0.3333, 0.1667, 0.2244], ["Ga", 0.5, 0.5, 0.2244], ["Ga", 0.6667, 0.8333, 0.2244], ["Ga", 0.5, 0.0, 0.2244], ["Ga", 0.6667, 0.3333, 0.2244], ["Ga", 0.8333, 0.6667, 0.2244], ["Ga", 0.8333, 0.1667, 0.2244], ["N", 0.1667, 0.6667, 0.2382], ["N", 0.3333, 1.0, 0.2382], ["N", 0.1667, 0.1667, 0.2382], ["N", 0.3333, 0.5, 0.2382], ["N", 0.5, 0.8333, 0.2382], ["N", 0.5, 0.3333, 0.2382], ["N", 0.6667, 0.6667, 0.2382], ["N", 0.8333, 1.0, 0.2382], ["N", 0.6667, 0.1667, 0.2382], ["N", 0.8333, 0.5, 0.2382], ["N", 0.0, 0.8333, 0.2382], ["N", 1.0, 0.3333, 0.2382], ["H", 0.3333, 1.0, 0.2602], ["H", 0.1667, 0.1667, 0.2602], ["H", 0.3333, 0.5, 0.2602], ["H", 0.5, 0.8333, 0.2602], ["H", 0.6667, 0.6667, 0.2602], ["H", 0.6667, 0.1667, 0.2602], ["H", 0.8333, 0.5, 0.2602], ["H", 0.0, 0.8333, 0.2602], ["H", 1.0, 0.3333, 0.2602], ["Be", 0.3644, 0.0101, 0.96], ["O", 0.0709, 0.4089, 0.7176], ["La", 0.9688, 0.2987, 0.9167], ["O", 0.3702, 0.1588, 0.9614], ["Be", 0.4362, 0.4047, 0.7116], ["Be", 0.894, 0.8118, 0.9471], ["Be", 0.4266, 0.3591, 0.8466], ["O", 0.5722, 0.3323, 0.7721], ["O", 0.2173, 0.9299, 0.8368], ["Be", 0.9276, 0.1963, 0.6584], ["O", 0.5899, 0.745, 0.8412], ["O", 0.7477, 0.7926, 0.7437], ["O", 0.2461, 0.6173, 0.8157], ["O", 0.4526, 0.2911, 0.6937], ["O", 0.9507, 0.9649, 0.9608], ["La", 0.1293, 0.2029, 0.8559], ["O", 0.2885, 0.3742, 0.7199], ["Be", 0.2007, 0.5181, 0.9506], ["Be", 0.8232, 0.8331, 0.6534], ["Be", 0.9889, 0.9638, 0.8147], ["O", 0.8011, 0.9953, 0.9168], ["O", 0.9033, 0.4652, 0.7479], ["O", 0.3378, 0.3022, 0.7738], ["O", 0.9017, 0.9358, 0.8433], ["O", 0.3749, 0.2015, 0.8497], ["O", 0.3577, 0.4227, 0.8656], ["O", 0.2466, 0.9478, 0.8955], ["La", 0.3492, 0.8485, 0.7262], ["La", 0.7016, 0.9829, 0.8314], ["Be", 0.6364, 0.6113, 0.9496], ["O", 0.606, 0.6473, 0.9184], ["O", 0.0534, 0.3719, 0.8571], ["O", 0.7966, 0.6672, 0.9602], ["O", 0.33, 0.652, 0.9634], ["La", 0.7376, 0.4817, 0.9114], ["O", 0.7751, 0.5091, 0.6867], ["O", 0.8031, 0.1852, 0.6416], ["O", 0.9813, 0.9511, 0.6463], ["O", 0.885, 0.5817, 0.8056], ["La", 0.6147, 0.2737, 0.816], ["Be", 0.2377, 0.4943, 0.7282], ["O", 0.4002, 0.1233, 0.7377], ["N", 0.5554, 0.9094, 0.8865], ["O", 0.5154, 0.9313, 0.766], ["O", 0.0207, 0.5838, 0.643], ["Be", 0.2521, 0.3502, 0.7545], ["O", 0.5029, 0.2954, 0.9138], ["O", 0.1789, 0.3642, 0.9583], ["O", 0.6977, 0.1727, 0.9142], ["O", 0.2402, 0.5507, 0.9146], ["Be", 0.6212, 0.6371, 0.7462], ["O", 0.3132, 0.0044, 0.6868], ["La", 0.7233, 0.6554, 0.8184], ["La", 0.6732, 0.3493, 0.729], ["Be", 0.7161, 0.0496, 0.8968], ["O", 0.5235, 0.4835, 0.6495], ["N", 0.2069, 0.7313, 0.7681], ["N", 0.2088, 0.876, 0.958], ["O", 0.1859, 0.7202, 0.8696], ["Be", 0.228, 0.602, 0.782], ["O", 0.9498, 0.8073, 0.9171], ["La", 0.3559, 0.8814, 0.8044], ["La", 0.9948, 0.7114, 0.7626], ["N", 0.6516, 0.3424, 0.6453], ["La", 0.9472, 0.2816, 0.7676], ["Be", 0.5143, 0.301, 0.9498], ["Be", 0.7498, 0.3739, 0.6724], ["Be", 0.7237, 0.1098, 0.7054], ["O", 0.8851, 0.1117, 0.6873], ["O", 0.5805, 0.5781, 0.7759], ["O", 0.8455, 0.2731, 0.8188], ["Be", 0.6685, 0.0183, 0.7589], ["La", 0.1006, 0.1395, 0.7041], ["O", 0.7982, 0.6741, 0.6437], ["Be", 0.1829, 0.1797, 0.7823], ["La", 0.0036, 0.7512, 0.6778], ["O", 0.3807, 0.1043, 0.7961], ["N", 0.1366, 0.1052, 0.8118], ["O", 0.6831, 0.8514, 0.9639], ["La", 0.3622, 0.4168, 0.9202], ["O", 0.7844, 0.012, 0.7781], ["O", 0.6586, 0.2982, 0.9597], ["O", 0.0852, 0.2902, 0.6486], ["Be", 0.4119, 0.1943, 0.7678], ["Be", 0.3853, 0.1363, 0.7061], ["O", 0.9335, 0.4825, 0.8981], ["O", 0.7387, 0.1538, 0.739], ["Be", 0.4939, 0.4224, 0.7856], ["Be", 0.9041, 0.2631, 0.8485], ["Be", 0.3866, 0.0651, 0.658], ["O", 0.5115, 0.0176, 0.9603], ["O", 0.0453, 0.5071, 0.9573], ["Be", 0.2763, 0.0864, 0.8231], ["O", 0.7919, 0.8294, 0.6876], ["N", 0.5216, 0.4577, 0.9602], ["Be", 0.4862, 0.3197, 0.658], ["O", 0.7079, 0.2293, 0.6874], ["O", 0.9053, 0.8571, 0.7897], ["La", 0.484, 0.0918, 0.8838], ["O", 0.358, 0.6623, 0.6463], ["La", 0.5077, 0.8124, 0.9327], ["N", 0.0912, 0.6638, 0.708], ["O", 0.5489, 0.0646, 0.8357], ["Be", 0.8105, 0.9948, 0.9506], ["O", 0.8315, 0.1413, 0.8697], ["O", 0.508, 0.0474, 0.645], ["O", 0.8093, 0.1414, 0.9613], ["Be", 0.8475, 0.844, 0.7182], ["Be", 0.6595, 0.177, 0.654], ["La", 0.1531, 0.037, 0.9293], ["O", 0.3573, 0.1789, 0.6443], ["Be", 0.2066, 0.8685, 0.8661], ["Be", 0.0223, 0.517, 0.7249], ["O", 0.0066, 0.909, 0.7202], ["Be", 0.755, 0.9568, 0.6803], ["La", 0.5313, 0.6902, 0.6814], ["O", 0.1334, 0.2115, 0.906], ["La", 0.1238, 0.6967, 0.9208], ["La", 0.9965, 0.5521, 0.8442], ["La", 0.7757, 0.8111, 0.8849], ["O", 0.7721, 0.5887, 0.8669], ["La", 0.3572, 0.6334, 0.8592], ["Be", 0.6966, 0.5183, 0.6567], ["O", 0.5649, 0.5441, 0.7187], ["O", 0.0997, 0.1956, 0.7553], ["O", 0.2234, 0.478, 0.7634], ["O", 0.338, 0.634, 0.7104], ["Be", 0.6709, 0.1626, 0.9484], ["O", 0.6276, 0.9457, 0.6974], ["O", 0.7006, 0.8654, 0.6451], ["Be", 0.8181, 0.8954, 0.7699], ["O", 0.5219, 0.4268, 0.8206], ["La", 0.153, 0.5266, 0.6726]]}, "definitions": "The barrier for holes is the channel's valence edge less the insulator's, and that for electrons is the insulator's conduction edge less the channel's. By our own rule, the glass's valence edge passes over one filled level for every 20 anions, which in oxides usually puts it 0.2 to 0.7 eV under the highest, and with nitrogen can put it further. Its conduction edge passes over up to as many empty levels that are spread over fewer than ten atoms.", "run_times": ["r²SCAN and HSE06 on the channel's crystal (4 atoms): 11 s on 16 vCPUs (Intel Xeon).", "melt, quench and vibrations of the glass with PET-MAD, 6 runs (118 atoms): 1,017 to 1,913 s each on 4 vCPUs (AMD EPYC, Intel Xeon).", "r²SCAN relaxation of the glass in the DFT code, 6 runs (118 atoms): 192 to 790 s each on 16 vCPUs (AMD EPYC, Intel Xeon).", "levels of the glass in the DFT code, once with HSE06 and twice with dielectric-dependent PBE0, 6 runs (118 atoms): 216 to 395 s each on 16 vCPUs (AMD EPYC, Intel Xeon).", "melt and quench of the insulator on the channel with PET-MAD, 10 runs (301 atoms): 750 to 2,170 s each on 16 vCPUs (AMD EPYC, Intel Xeon).", "r²SCAN relaxation of the stack in the DFT code, 10 runs (391 atoms): 477 to 1,384 s each on 16 vCPUs (AMD EPYC, Intel Xeon)."]}